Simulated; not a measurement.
{"formula": "NiCoAsO6", "space_group": "P-31c", "property": "magnetic ground state among collinear orders", "method": {"name": "r²SCAN", "program": "dft", "known_error": "On oxides and halides that come out as metals without a U in our tests, it told rightly whether a magnet has a net moment or is an antiferromagnet in 25 of 44, and gave moments to 32 of 38 that have no magnetic order. Its competing phases and elements may have used any of our builds. Put on one zero, their energies agreed within 0.13 meV per atom in nine of ten, but about one magnetic run in fifty ended in another state."}, "notes": ["The moments are spins alone, and a site's is that within a sphere whose radius is about 0.4 of its atom's shortest bond.", "Without a U, r²SCAN can turn an insulating oxide or halide with moments into a metal.", "r²SCAN can give a metal moments that are too large, or that the real one lacks, and can choose the wrong order."], "caution": "Some of these results are doubtful; see the notes after them.", "values": {"magnetic_order": "ferromagnetic", "kind_of_order_is_decided_in_this_method": true, "net_moment_μB_per_formula_unit": 4.0, "magnetisation_T": 0.56, "site_moments_μB": {"Ni": 1.79, "Co": 0.76, "O": 0.21}, "spin_polarisation_at_fermi_level_percent": -100, "whole_band_gap_of_the_insulating_spin_eV": 1.97, "list_of_orders": [{"order": "parallel spins", "energy_meV_per_magnetic_atom": 0}, {"order": "spins opposed in half of the Co–Ni pairs at 3.47 Å and none of the Co–Co pairs at 5.05 Å", "energy_meV_per_magnetic_atom": 24}, {"order": "Co opposed to Ni (spins opposed in all of the Co–Ni pairs at 3.47 Å and none of the Co–Co pairs at 5.05 Å)", "energy_meV_per_magnetic_atom": 43}]}, "structure": {"cell": {"a": 4.768, "c": 8.459}, "sites": [["Ni", "2b", 0, 0, 0], ["Co", "2c", "1/3", "2/3", 0.25], ["As", "2d", "2/3", "1/3", 0.25], ["O", "12i", 0.0031, 0.3538, 0.6333]], "relaxed_in": "r²SCAN", "starting_structure": "a calculated one from the Alexandria database"}, "ground_state": {"method": "r²SCAN", "program": "dft", "energy_above_hull_meV_per_atom": 60}, "notes_on_the_results": {"notes": ["By their coarse meshes of k-points, the list's energies can be several meV off.", "The polarisation is averaged over about 0.1 eV, and is negative since it favours the minority spin.", "This is the lowest state found from 18 collinear starts. The list's distances and energies, per Ni or Co atom, are from rougher runs with fewer k-points, on the structure relaxed from parallel spins. With the two compared states relaxed and with the full k-points, the best other state lies 20 meV per Ni or Co atom higher. The list leaves out further states, from +44 up.", "The Ni and Co ions lie on a symmetry axis and, by a rough count from the net moment, may have their d level partly filled. Uniform strains that split it led to no clearly lower state, but no run started from a Jahn–Teller distortion that alternates from ion to ion. So r²SCAN could have missed a gap that needs such a distortion, or an order of the orbitals or charges.", "It is a half-metal, with its gap in the majority spin."]}}